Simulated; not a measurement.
{"formula": "ThRhSiH", "space_group": "P4/nmm", "property": "plasma frequency and Fermi velocity", "method": {"name": "r²SCAN", "program": "The DFT code and BoltzTraP2 26.3.1", "known_error": "In our tests on 28 metals, its plasma frequencies missed the measured ones by 13% in the median and were mostly too high, most of all in the magnets Fe and FeSn, at 1.7 and 2.6 times the measured."}, "notes": ["BoltzTraP2 interpolated the bands from 2601 irreducible k-points. The sums over the Fermi surface are at 300 K, without spin–orbit coupling. The plasma frequency is Drude's, unscreened. All electrons are taken to have one mean free path λ, which isn't calculated. Correlations that make electrons heavier are left out."], "values": {"plasma_frequency_eV": 3.18, "rms_fermi_velocity_1e5_m_per_s": 3.97, "resistivity_times_mean_free_path_1e-16_ohm_m2": 21.6, "lowest_plasma_frequency_eV": 3.05, "highest_plasma_frequency_eV": 3.24, "resistivity_times_mean_free_path_along_best_axis_1e-16_ohm_m2": 19.5, "resistivity_times_mean_free_path_along_worst_axis_1e-16_ohm_m2": 27.4}, "structure": {"origin_choice": 2, "cell": {"a": 4.081, "c": 7.567}, "sites": [["Th", "2c", 0.25, 0.25, 0.327], ["Rh", "2a", 0.75, 0.25, 0], ["Si", "2c", 0.25, 0.25, 0.8271], ["H", "2b", 0.75, 0.25, 0.5]], "relaxed_in": "r²SCAN", "starting_structure": "a calculated one from the Alexandria database"}, "ground_state": {"method": "r²SCAN", "program": "dft", "energy_above_hull_meV_per_atom": 0, "magnetic_order": "none"}, "notes_on_the_results": {"notes": ["The plasma frequency is 3.24 eV in the ab plane and 3.05 along c, with a root mean square of 3.18. On their own k-mesh, these sums have 0.39 states per eV and atom at the Fermi level.", "The resistivity times λ is 19.5 × 10⁻¹⁶ Ω m² in the ab plane and 27.4 along c, with a harmonic mean of 21.6."]}, "run_times": {"this_property": ["r²SCAN single point with band energies, 2 runs (8 atoms, 384 k-points): 23 s (bands at 72 k-points) and 25 s (bands at 160 k-points) on 4 vCPUs (Intel Xeon).", "r²SCAN single point with band energies, 8 runs (8 atoms, 384 k-points): from 6 s to 22 s (both of those: bands at 320 k-points) on 16 vCPUs, summing to 1.8 min.", "BoltzTraP2, band interpolation and Boltzmann transport, 5 runs (8 atoms, 4 bands): from 4 s (72 irreducible k-points) to 68 s (2,601 irreducible k-points) on 4 vCPUs (AMD EPYC), summing to 92 s.", "Together these used 38 vCPU-minutes."]}}